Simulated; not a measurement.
{"formula": "C9H18S2Te", "space_group": "P2_1", "property": "effective masses", "method": {"name": "r²SCAN+rVV10 without spin–orbit coupling or phonons, as the bare bands' conductivity masses, averaged over each edge's carriers at 300 K", "program": "The DFT code and BoltzTraP2 26.3.1"}, "notes": ["A carrier's mass is the harmonic mean over directions.", "The distance to the next band is the least at one k-point, among the states within 0.1 eV of the edge.", "Spin–orbit coupling on its heavy atoms can change the masses markedly.", "Values are capped at 50 mₑ. A heavier mass is only rough, and the interpolation's noise can make it far too light.", "Coordinates of k are in the reciprocal axes of the conventional cell.", "The remaining notes are on the crystal's structure and ground state.", "In a crystal of molecules, the gap in r²SCAN+rVV10 was typically 35 to 45% narrower than by G₀W₀ in our tests."], "caution": "Some of these results are doubtful; see the notes after them.", "values": {"electron_mass_mₑ": 2.7, "electron_masses_by_direction_mₑ": {"along a": 1.1, "along b": 7.0, "normal to the ab plane": 23}, "electron_density_of_states_mass_mₑ": 4.3, "effective_density_of_conduction_states_at_300_K_per_cm3": 2.2e+20, "conduction_bottom_at": "Γ", "distance_to_the_next_conduction_band_eV": 0.09, "hole_mass_mₑ": 5.8, "hole_masses_by_direction_mₑ": {"along b": 3.2, "along a": 5.0, "normal to the ab plane": "over 50"}, "hole_density_of_states_mass_mₑ": 7.6, "effective_density_of_valence_states_at_300_K_per_cm3": 5.3e+20, "valence_top_at": "near k = (0, 0.29, 0)", "distance_to_the_next_valence_band_eV": 0.0}, "structure": {"cell": {"a": 7.687, "b": 5.427, "c": 13.693, "beta": 94.34}, "sites": [["C", "2a", 0.0027, 0, 0.3649], ["C", "2a", 0.0267, 0.6839, 0.2284], ["C", "2a", 0.0735, 0.2705, 0.6862], ["C", "2a", 0.2636, 0.8415, 0.059], ["C", "2a", 0.3023, 0.2311, 0.4501], ["C", "2a", 0.3778, 0.326, 0.3574], ["C", "2a", 0.4182, 0.9149, 0.1288], ["C", "2a", 0.4467, 0.1917, 0.1329], ["C", "2a", 0.4561, 0.6943, 0.6658], ["H", "2a", 0.0297, 0.1394, 0.3103], ["H", "2a", 0.0214, 0.0069, 0.7999], ["H", "2a", 0.0783, 0.1196, 0.6328], ["H", "2a", 0.0868, 0.5798, 0.5856], ["H", "2a", 0.1657, 0.6682, 0.25], ["H", "2a", 0.2092, 0.3087, 0.7117], ["H", "2a", 0.2023, 0.3566, 0.4735], ["H", "2a", 0.2592, 0.643, 0.0466], ["H", "2a", 0.2659, 0.9322, 0.9878], ["H", "2a", 0.2788, 0.306, 0.2964], ["H", "2a", 0.3267, 0.2867, 0.149], ["H", "2a", 0.3499, 0.7384, 0.6109], ["H", "2a", 0.4033, 0.2162, 0.5107], ["H", "2a", 0.4009, 0.8427, 0.2021], ["H", "2a", 0.4033, 0.5238, 0.3652], ["H", "2a", 0.4821, 0.26, 0.062], ["H", "2a", 0.4629, 0.3261, 0.8938], ["H", "2a", 0.4742, 0.4943, 0.6653], ["Te", "2a", 0.0103, 0.9422, 0.1064], ["S", "2a", 0.2059, 0.9263, 0.4359], ["S", "2a", 0.3753, 0.7883, 0.7812]], "relaxed_in": "r²SCAN+rVV10", "starting_structure": "a measured one from the Crystallography Open Database"}, "ground_state": {"method": "r²SCAN+rVV10", "program": "dft", "energy_above_hull_meV_per_atom": 97, "magnetic_order": "none"}, "notes_on_the_results": {"notes": ["Holes, whose edge lies at a point near k = (0, 0.29, 0): 3.17 mₑ along b, 5.01 along a and 220 normal to the ab plane, with a harmonic mean of 5.77. Their density-of-states mass, with all bands and valleys, is 7.61 mₑ. At the edge's own wavevector, the next band lies 0.28 eV lower. Among the states within 0.1 eV of the edge, that vertical distance falls to zero.", "With spin–orbit coupling the conduction bottom is at a point near k = (0, 0.17, 0), so the electrons' masses may differ from these."], "on_the_method": {"known_error": "We have no test on crystals of molecules or on bands as narrow as its holes', whose masses depend strongly on the functional, and whose real carriers often hop as small polarons."}}, "run_times": {"this_property": ["r²SCAN+rVV10 single point with band energies, 6 runs (60 atoms, 18 k-points): from 11 s (bands at 2 k-points) to 3.7 min (bands at 320 k-points) on 16 vCPUs (Intel Xeon), summing to 10 min.", "BoltzTraP2, band interpolation and Boltzmann transport (60 atoms, 5 bands, 466 irreducible k-points): 4 s on 4 vCPUs (AMD EPYC).", "Together these used 2.8 vCPU-hours."]}}